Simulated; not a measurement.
{"formula": "Ba4IrO6", "space_group": "R-3c", "property": "electronic permittivity and Born charges", "method": {"name": "HSE06 perturbation theory, with the ions held, on the structure from r²SCAN, in its magnetic order and averaged over that order's domains", "program": "dft", "known_error": "In our tests of HSE06 on 15 magnetic insulators, beside four in which it gave no value or didn't finish, the electronic permittivity was typically 6% from the measured one, and no crystal's mean error was much over 10%, except in two compounds of Eu, whose values were 20 and 51% too high, but no tested crystal had a moment on a 4d or 5d metal."}, "notes": ["The indices and the reflectance, at normal incidence, hold well below the gap and above the vibrations, and the polarisability is by Clausius and Mossotti's relation. A single permittivity is a mean over directions, and the single index and the reflectance follow from the mean electronic permittivity. The principal indices are listed lowest first, and the birefringence is their spread.", "Tensors have x along a and y in the plane of a and b, and a Born tensor is that of the atom at its site's listed position, with a row for each direction of the field. An element's sites are numbered in the structure's order.", "The structure's stability wasn't tested in HSE06.", "The values leave out spin–orbit coupling.", "The remaining notes are on the crystal's structure and ground state.", "The magnetic orders were compared without spin–orbit coupling, which is strong on Ir, and can change which is lowest.", "r²SCAN can choose the wrong magnetic order, or give one to a crystal that really has none."], "caution": "Some of these results are doubtful; see the notes after them.", "structure": {"cell": {"a": 10.257, "c": 12.625}, "sites": [["Ba", "6a", 0, 0, 0.25], ["Ba", "18e", 0.3674, 0, 0.25], ["Ir", "6b", 0, 0, 0], ["O", "36f", 0.0219, 0.1764, 0.4065]], "relaxed_in": "r²SCAN", "starting_structure": "a calculated one from the Materials Project"}, "values": {"electronic_permittivity": 4.37, "refractive_index": 2.09, "principal_refractive_indices": [2.071, 2.071, 2.13], "birefringence": 0.059, "reflectance_below_the_gap": 0.125, "electronic_polarisability_Å3_per_formula_unit": 24.2, "electronic_permittivity_tensor": [[4.29, 0, 0], [0, 4.29, 0], [0, 0, 4.54]], "born_charges_e": [{"site": "Ba1", "mean": 2.84, "tensor": [[1.85, 0, 0], [0, 1.85, 0], [0, 0, 4.81]]}, {"site": "Ba2", "mean": 2.82, "tensor": [[2.59, 0, 0], [0, 3.34, 0.73], [0, 0.58, 2.52]]}, {"site": "Ir", "mean": 2.95, "tensor": [[3.07, -0.02, 0], [0.02, 3.07, 0], [0, 0, 2.7]]}, {"site": "O", "mean": -2.37, "tensor": [[-1.99, 0.41, -0.31], [0.39, -2.62, 0.6], [-0.28, 0.57, -2.51]]}]}, "ground_state": {"method": "r²SCAN", "program": "dft", "energy_above_hull_meV_per_atom": 0, "magnetic_order": "antiferromagnetic"}, "notes_on_the_results": {"notes": ["Where the gap without exact exchange is narrow or closed, as it is here, HSE06's electronic permittivity can be far off.", "The remaining notes are on the crystal's structure and ground state.", "A distortion to a lower symmetry strains the crystal by up to 0.7% and shifts atoms by up to 0.04 Å, which is averaged out in the structure that is given.", "The ground state's band edges weren't searched for again with spin–orbit coupling, so its gap with that may be too wide.", "Without a U, the gap in r²SCAN of a compound with moments on an open d shell can be several times too narrow."]}, "run_times": {"this_property": ["HSE06 single point (44 atoms, 12 k-points, spin-polarised): 1.8 min on 16 vCPUs (AMD EPYC).", "HSE06 DFPT permittivity and Born charges with their ground state (44 atoms, 12 k-points, spin-polarised): 84 min on 32 vCPUs (AMD EPYC).", "Together these used 45 vCPU-hours."]}}